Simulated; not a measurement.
{"formula": "YRh4B4", "space_group": "P4_2/n", "property": "orbital make-up of the electronic states", "method": {"name": "r²SCAN, with Löwdin's projections of the states", "program": "our DFT code", "known_error": "In our tests on 61 crystals, our DFT code and VASP agreed within 0.05 eV on a centre and 1 point on a share nine times in ten, but another choice of orbitals often changes a share by 10 to 60% of itself, and typically moves a centre by 0.1 eV, or by 0.3 for an early metal's d and 0.7 for a metal's p."}, "notes": ["Our DFT code projects the states on free atoms' orbitals, made orthogonal by Löwdin's method, and our own script averages over energy, so counts and shares are approximate.", "A shell's centre is the mean energy of the middle 80% of its filled states, over all its element's atoms, and its marks are the means around their 10% and 90% points. Its count includes its share of the bonds, so a formally empty shell has one too.", "Energies are from the Fermi level, and states are counted down to −12 eV, or −17 for Y 4d and B 2p. A shell may have gaps between its marks, so its centre is a mean and needn't be a level. Weight in a distant band can pull a mark far out, and the centre too.", "Densities of states are of both spins, and are converged to about 5%, except beside narrow peaks and in dips. Those at the Fermi level are averaged over about 0.1 eV, so beside a steep edge they take in its tail.", "The rest of the states lies in shells that aren't named, such as most elements' outer s, or in no orbital, as between the atoms. Most metals' empty p shells aren't projected on, so their neighbours' counts and shares take in part of that weight.", "The d shell of Y is wide enough to take in part of the neighbours' states, so its weight in the filled states and at the Fermi level can be too high."], "structure": {"origin_choice": 2, "cell": {"a": 7.457, "c": 4.003}, "sites": [["Y", "2a", 0.25, 0.25, 0.25], ["Rh", "8g", 0.0938, 0.6386, 0.1387], ["B", "8g", 0.0381, 0.9116, 0.1408]], "relaxed_in": "r²SCAN", "starting_structure": "a calculated one from the Alexandria database"}, "values": {"filled_shells": {"Y 4d": {"electrons_per_atom": 1.8, "centre_eV": -3.18, "lower_mark_eV": -8.3, "upper_mark_eV": -0.5}, "Rh 4d": {"electrons_per_atom": 8.1, "centre_eV": -3.65, "lower_mark_eV": -6.5, "upper_mark_eV": -1.2}, "B 2p": {"electrons_per_atom": 2.4, "centre_eV": -4.73, "lower_mark_eV": -7.9, "upper_mark_eV": -1.6}}, "states_at_the_fermi_level_per_eV_per_atom": 0.24, "mean_states_per_eV_per_atom_in_ranges_from_the_fermi_level": {"−1.5 to 0 eV": 0.45, "−0.3 to 0 eV": 0.29, "0 to 0.3 eV": 0.22, "0 to 1.5 eV": 0.38}, "shares_at_the_fermi_level_percent": {"Rh 4d": 57, "B 2p": 22, "Y 4d": 13, "the rest": 8}, "states_at_the_fermi_level_per_eV_per_atom_of_its_element": {"Y 4d": 0.3, "Rh 4d": 0.31, "B 2p": 0.12}}, "ground_state": {"method": "r²SCAN", "program": "our DFT code", "energy_above_hull_meV_per_atom": 6, "magnetic_order": "none"}, "notes_on_the_results": {"notes": ["Within 1.5 eV of the Fermi level the density of states, per eV and atom and averaged over about 0.1 eV, is highest (0.81) at the lower end of that range. Within 1.5 eV of the Fermi level it is lowest (0.20) at −0.80 eV."]}, "run_times": {"this_property": ["Our DFT code, r²SCAN single point with density of states (18 atoms, 225 k-points, 1,296-point k-mesh for the density of states): 75 s on 16 vCPUs (Intel Xeon)."]}}